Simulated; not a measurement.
{"formula": "BaF2", "space_group": "Pnma", "property": "point defect", "of": {"defect": "La on Ba's site"}, "method": {"name": "HSE06 supercell at one k-point, with the atoms held where r²SCAN left them after a search in PBEsol, and corrected for its size", "program": "VASP 6.6.1, with our DFT code for the band gap and the permittivities, and pydefect 0.10.1 for the correction"}, "notes": ["Charges from +1 to −1 were calculated, in a supercell of 48 atoms whose images lie 10.4 Å apart. There, at one mean-value k-point, away from Γ, VASP relaxed eleven defect structures with PBEsol, and then, with r²SCAN, the best at each charge that the defect held. A relaxation stops, often at its first step in the second functional, once it is predicted to gain under 4 meV more in the first or 8 meV in the second, and that gain is counted. One that runs out of steps may have up to 50 meV left. The size correction (after Kumagai and Oba) uses a static permittivity of 10.1 to 11.3 by axis.", "Only the nearest neighbours are listed, so longer bonds may be left out.", "The remaining notes are on the crystal's structure and ground state.", "A real form can lie above another if it is made at high pressure or temperature. DFT can also misrank two forms, as r²SCAN puts rutile above anatase, and hcp Co above bcc.", "The gap of a halide in r²SCAN is typically 25 to 35% too narrow, by our tests."], "caution": "Some of these results are doubtful; see the notes after them.", "values": {"host_band_gap_eV": 9.12, "stable_charges": null, "transition_levels": [{"charges": "+1/0", "above_valence_band_eV": null, "below_conduction_band_eV": null}]}, "structure": {"cell": {"a": 6.692, "b": 4.042, "c": 7.929}, "sites": [["Ba", "4c", 0.2492, 0.25, 0.1161], ["F", "4c", 0.3578, 0.25, 0.4308], ["F", "4c", 0.4699, 0.25, 0.8305]], "relaxed_in": "r²SCAN", "starting_structure": "a calculated one from the Materials Project"}, "ground_state": {"method": "r²SCAN", "program": "our DFT code", "energy_above_hull_meV_per_atom": 20, "magnetic_order": "none"}, "notes_on_the_results": {"notes": ["VASP then ran HSE06 on two of the defect's structures and on the perfect cell, with the atoms held. Those are the states that were stable in r²SCAN or might become so, with any other spin that lay lowest in PBEsol but that neither of the two could hold, and the hybrid hasn't tested any other charge. The valence-band top is the perfect cell's highest level, moved by r²SCAN's step from its k-point to the true top, and the gap of 9.1 eV is HSE06's by our DFT code.", "The study in r²SCAN has these doubts. At a charge of 0 the electron settles on La, whose empty 4f levels r²SCAN puts too low, so that charge's energy and levels aren't settled. The hybrid ran only on its structures, so a level beside a charge of 0 isn't settled here either.", "As the Fermi level rises through the gap, the defect's charge seems to go from +1 to 0. (+1/0) isn't settled: at a charge of 0, the study in r²SCAN, with self-interaction taken out, traps its electron, and the hybrid binds it less than that study does, and by under 0.6 eV if at all, on a structure from that study. It isn't known whether the defect can turn negative.", "Counting from the valence-band top, the study from r²SCAN's energies, in the same gap, has (+1/0) at 6.02 eV. That study's energy at a charge of 0 isn't plain r²SCAN's, whose self-interaction tends to spread a carrier. The trapped electron's energy is taken from its orbital, as calculated in the same structure without that carrier. Not all of that study's levels are settled.", "At a charge of +1, it has 9 F at 2.41 to 2.86 Å, where Ba had 9 F at 2.60 to 3.02 Å.", "With self-interaction taken out, the study in r²SCAN traps an electron 3.10 eV from the conduction-band bottom, at a charge of 0. Methods can differ by half an eV or more on such a carrier, even on one structure.", "Where La has a partly filled d or f shell, its levels are less sure, since its structures and spins come from semilocal functionals, and a hybrid too can misplace such a shell. At a charge of −1 the extra electrons spread widely from each of the search's usual starting structures that settled in PBEsol, whose conduction band lies too low. So four distorted starting structures were relaxed again at a k-point where that band lies 0.45 eV higher. The lowest structure that kept those electrons localised was relaxed in r²SCAN at the usual k-point, and kept them there too.", "These further numbers aren't settled. A state at a charge of 0 isn't counted, since a carrier is bound less than in r²SCAN with its self-interaction taken out. If it is counted, then by HSE06's own states, at +1 and 0, (+1/0) lies 0.20 eV below the conduction-band bottom.", "No starting structure put a second electron into the first one's distortion, so a state with two may lie lower than any here, which would deepen its level or add one.", "HSE06 often makes so wide a gap too narrow, by a few tenths of an eV or, in the widest, by over 2 eV, so levels may lie further from one edge or both than is given, and one just inside the true gap may be missed.", "The remaining notes are on the crystal's structure and ground state.", "The crystal lies 20 meV per atom above another structure of this formula, a measured one (COD 9009004) in space group Fm-3m."], "on_the_method": {"known_error": "Twenty donors' levels were 0.13 eV from measured ones on average, but the eight deeper than 0.1 eV were 0.3 off and the worst 1.2."}}, "run_times": {"this_property": ["Our DFT code, r²SCAN single point (12 atoms, 54 k-points): 9 s on 4 vCPUs (AMD EPYC).", "Our DFT code, HSE06 single point (12 atoms, 45 k-points): 27 s on 16 vCPUs (AMD EPYC).", "Our DFT code, r²SCAN single point with band energies (12 atoms, 108 k-points, bands at 4 k-points): 12 s on 4 vCPUs (AMD EPYC).", "Our DFT code, r²SCAN DFPT Γ-point phonons, permittivity and Born charges with their ground state (12 atoms, 54 k-points, further k-points of its own for the field's response): 25 s on 16 vCPUs (AMD EPYC).", "pydefect, finite-size charge corrections, 18 runs: 2 to 4 s each on 4 vCPUs (AMD EPYC), summing to 56 s.", "Its runs, timed or not, include those on the perfect crystal, and the semilocal search for the defect's structures."]}}